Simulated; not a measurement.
{"title": "Selective deposition: binding and first reactions of MoCl₅ [molybdenum pentachloride] on bare WC(0001), ending in W", "notation": "A star marks what is bound to the surface.", "series": [{"series": "Selective deposition: MoCl₅ [molybdenum pentachloride] on each surface", "what_changes": "the surface"}, {"series": "Selective deposition: each precursor on bare WC(0001), ending in W", "what_changes": "the precursor"}], "method": {"slab": "The slab was cut from the bulk crystal, with 7 atomic layers, and W outermost on both sides. The lowest 3 are held at the bulk's places. For this record DFT relaxed all but the 36 held atoms of the slab's 84 (W₄₈C₃₆), in a periodic cell of 10.07 by 10.07 Å at 120° (0.88 nm²) that is 27.5 Å high.", "dft": "Plane-wave PAW DFT, with a cutoff of 510 eV (around which the plane waves fade out), a 3×3 mesh of k-points centred on Γ, Gaussian smearing of 0.2 eV and a dipole correction. Each gas is one molecule in a box, at the same cutoff. Structures were converged on r²SCAN+rVV10's own forces, to 0.03 eV/Å unless a doubt says otherwise, by our optimiser, in which a learned potential only chooses the next point. Each energy is then a single point with a search for lower electronic states, magnetic ones included. The values in optB88-vdW, rev-vdW-DF2 and RPBE are such single points on r²SCAN+rVV10's structures, and not those methods' own minima or saddles. RPBE has no dispersion term, so can put a state that dispersion binds, as it does a large adsorbed molecule, far too high.", "search_for_poses": "Poses of the whole molecule were proposed by the learned potential PET-MAD-S 1.6.0 and another learned potential, from 208 starts and by brief heating. DFT relaxed 6 of the lowest. The bound state is the lowest that stayed whole, of those and of the reactions' own starts, and a lower one may exist.", "search_for_reactions": "The sorts of reaction were chosen by rule, from the molecule's groups and the face's sites. Each was searched with the potential PET-MAD (PET-MAD-S 1.6, learned from r²SCAN without spin), with D3(BJ) added, from many docked starts at a few sites of each kind and from the lowest poses, by climbing from half-made bonds and by driving them. DFT followed the likeliest paths of the likeliest sorts, going by their tops and by how firmly their products are held. A product is its own path's, and a lower one may lie at another site. No barrier was searched for between the gas, the bound state and a path's own start. A lower path, or another reaction altogether, may exist.", "warnings": "The optimiser's points go through the program's interface for dynamics, which can warn of a trajectory's energy whenever the search jumps to an unrelated structure. A real change of electronic state at a given structure shows against its single point, and is then listed as a doubt.", "states": "All of these are r²SCAN+rVV10's, unless a key names another method. An atom's number is its place in the cell, and a bonded neighbour is any atom within about 1.3 times the sum of the covalent radii, which at a saddle can be a mere contact. Energies count from the surface before the step, with any arriving gas far away. An imaginary wavenumber is from DFT's curvature along a direction that the optimiser's model gave, so its size is a lower limit. Atoms' moments are Hirshfeld's. Where a molecule has no bound empty level, its LUMO is a state of its box. A d band's centre is taken from 10 eV below the Fermi level to 5 eV above. The dipole is the whole cell's, and is positive where its positive end is on top. Positions are those of the molecule and the atoms that hold it, with the vacuum along +z."}, "known_errors": ["This method's transition states missed our check against measurements: r²SCAN+rVV10 put 18 of 19, mostly of small molecules on silicon and metals, lower against the gas than experiments do, and was off by 0.38 eV on average (76% of their mean size, or 3.7 decades in a rate at 250 °C), and rev-vdW-DF2 by 0.30 eV (59%). A second check judged r²SCAN+rVV10's mean errors by pass marks that we fixed beforehand. Its measurements are mostly of small molecules, and its desorptions mostly of weakly bound ones, near 200 K. The 55 free-energy barriers to desorption from metals were 22% off, mostly too high, which passes, but is no better than guessing one value for all (rev-vdW-DF2 was 30% off, mostly too low, and misses). Without Au and Ag r²SCAN+rVV10's error is 32%, which would miss. The 31 on bare oxides and graphite were 18% off, which passes (rev-vdW-DF2 was 29% off, and misses). The 20 prefactors of desorption were 1.5 decades off, mostly too high, which only just passes, but is no better than guessing one value for all. The 16 free-energy barriers to a first reaction on metals were 26% off, mostly too low, which misses (rev-vdW-DF2 was 26% off, mostly too low, and misses). The 14 free-energy barriers to a layer's decomposition on metals were 51% off, mostly too high, which misses, and is no better than guessing one value for all (rev-vdW-DF2 was 50% off, and misses). The worst was four times too high, in a perfect layer that left its fragments no free site, and 3 more layers gave no value. The 10 chances that a precursor reacts at a collision were 4.2 decades off, too high in 8, which misses, and is no better than guessing one value for all (rev-vdW-DF2 was 4.0 decades off, too high in 8, and misses). About half of those references are our estimates from the dose that saturates a face, whereas the calculation is for its best site. The 12 chances that H₂ or CH₄ reacts at a collision with a metal were 1.6 decades off, too high in 12, which passes (rev-vdW-DF2 was 1.0 decades off, too high in 10, and passes). The 43 full layers' densities were 27% off, which misses. On metals the outcome was right for 42 of 43 molecules that react on heating, and 18 of 27 that leave whole, which misses. Another 5 of its slowest cases hadn't ended. No rate was checked for a precursor of Mo, Ru or Hf, on a native oxide, or for any precursor on a layer.", "In r²SCAN+rVV10, 39 bound states moved by 0.02 eV on average (1% of the binding), and by 0.2 eV at most. The tops of 34 fastest reactions moved by 0.11 eV (11% of the barrier): four were lower by 0.1 to 0.5 eV, and three were higher, the worst by 0.8 and 1.2 eV. Once a slower reaction's top fell by 0.5 eV, which made it the fastest. Both searches share their potentials and their rules for sites, so they can miss the same path.", "Outside the rates, energies are electronic ones, extrapolated to no smearing, with no zero-point, thermal or entropy terms and no spin–orbit coupling. They hold for this slab and coverage, and the slab's size wasn't varied for this case.", "The face is one ideal slab, without steps, defects or impurities other than any that its description names, and it carries one such molecule in each cell.", "These are calculated steps on ideal slabs, and no forecast of whether or where a film grows, even where the methods agree. A rule that we built on such steps called 22 of 50 published cases of selective deposition rightly (44%), where always saying “no selectivity” gets 25."], "doubts": ["Some of these results are doubtful; see the notes after them."], "binding": {"value": {"quantity": "adsorption energy, which is negative where it binds. With its sign turned it's the barrier to desorption, if none lies in the way of adsorption", "eV": {"r²SCAN+rVV10": -6.48, "optB88-vdW": -5.84, "rev-vdW-DF2": -5.95, "RPBE": -3.7}, "agreement": "The slab's 3 methods with dispersion agree on the sign, and span 0.64 eV, or 10% of r²SCAN+rVV10's value. RPBE, without dispersion, has the same sign as r²SCAN+rVV10."}, "relaxed_poses_above_the_lowest_in_r²SCAN+rVV10_eV": "0.00 (it reacted), 0.10 (it reacted), 0.14 (it reacted), 0.19 (it reacted), 0.76, 1.25. These are the relaxations' own energies, before any search for a lower magnetic state.", "held_by": "8 bonds between its Cl and the face's W", "shortest_distances_Å": {"its Cl to the face's W": 2.47}, "its_most_stretched_bond": "Mo–Cl, by 27%", "states": {"the surface alone": {"bonded_neighbours_Å": {"W78": "C66 2.16, C64 2.16, C63 2.16", "W81": "C62 2.16, C66 2.16, C69 2.16"}, "bader_charges_e": {"W78": 0.72, "W81": 0.72}, "work_function_eV": 5.17, "d_band_centres_from_the_fermi_level_eV": {"W78": -0.37, "W81": -0.37}, "dipole_e_Å": -0.01}, "the free molecule": {"bonded_neighbours_Å": {"Mo85": "Cl90 2.22, Cl89 2.24, Cl86 2.24, Cl88 2.31, Cl87 2.31", "Cl87": "Mo85 2.31"}, "bader_charges_e": {"Mo85": 2.08, "Cl87": -0.46}, "moments_muB": {"molecule": 1.0, "Mo85": 0.79}, "homo_lumo_gap_eV": {"r²SCAN+rVV10": 0.49}}, "the bound molecule": {"bonded_neighbours_Å": {"W78": "C63 2.18, C66 2.18, C64 2.19, Cl87 2.60, Cl90 2.60", "W81": "C69 2.12, C62 2.14, C66 2.20, Cl87 2.47", "Mo85": "Cl86 2.34, Cl88 2.34, Cl89 2.35, Cl87 2.82, Cl90 2.82", "Cl87": "W81 2.47, W82 2.53, W78 2.60, Mo85 2.82"}, "bader_charges_e": {"W78": 1.02, "W81": 0.92, "Mo85": 1.14, "Cl87": -0.62, "sum over the atoms from the gas": -1.83}, "moments_muB": {"cell": 1.58, "W78": 0.0, "W81": 0.02, "Mo85": 1.16, "Cl87": 0.02}, "work_function_eV": 5.52, "dipole_e_Å": -0.19}}, "vibrations": {"method": "r²SCAN+rVV10, harmonic, with imaginary wavenumbers written as negative", "moving_atoms": "Cl5Mo", "zero_point_energy_less_the_reactants_eV": 0.03, "wavenumbers_per_cm": [352, 338, 325, 265, 258, 215, 214, 205, 189, 179, 175, 158, 102, 100, 91, 75, 65, 45]}, "positions_Å": "C62 -0.84 7.27 13.11; C63 -3.36 8.71 13.16; C64 -3.37 11.63 13.13; C66 -0.83 10.16 13.13; C69 1.69 8.72 13.09; W74 -2.53 7.21 14.54; W75 -5.07 8.68 14.54; W76 -5.13 11.66 14.46; W78 -2.51 10.18 14.52; W79 -2.50 13.14 14.48; W81 0.07 8.66 14.46; W82 0.04 11.67 14.48; Mo85 -3.20 9.00 16.75; Cl86 -2.42 6.81 17.03; Cl87 -0.64 10.10 16.33; Cl88 -5.49 8.58 17.03; Cl89 -2.82 9.66 18.97; Cl90 -3.53 11.76 16.33"}, "reactions": [{"sort": "scission of its Mo–Cl bond", "equation": "MoCl₅ → MoCl₄* + Cl*", "reacting_bonds": {"where_the_path's_search_began": "with only the ligand brought to a W atom bonded to three C and seven W", "bonds_to_break": ["Mo85–Cl90"], "pairs_that_the_search_drew_together": ["Cl90–W76"]}, "outcome": "No barrier was found along this path. DFT followed it downhill to the reacted state. It starts 0.81 eV below the reactants apart, with the gas's nearest atom 3.8 Å from one of the surface's. The product has a lower form, which a learned potential found and DFT relaxed, and the way to it wasn't calculated. The reaction energy is that form's.", "values": [{"quantity": "reaction energy with all the products on the surface, from the reactants apart", "eV": {"r²SCAN+rVV10": -6.71, "optB88-vdW": -6.32, "rev-vdW-DF2": -6.45, "RPBE": -3.99}, "agreement": "The slab's 3 methods with dispersion agree on the sign, and span 0.39 eV, or 6% of r²SCAN+rVV10's value. RPBE, without dispersion, has the same sign as r²SCAN+rVV10."}], "states": [{"state": "the path's start", "is": "no minimum, but the point from which DFT's free relaxation began, as the potential's search placed it", "energy_eV": -0.81, "lengths_Å": {"Mo85–Cl90": 2.35, "Cl90–W76": 4.03}}, {"state": "the path's end", "is": "a minimum", "energy_eV": -6.48, "lengths_Å": {"Mo85–Cl90": 3.24, "Cl90–W76": 2.44}, "bonded_neighbours_Å": {"W76": "C64 2.13, C61 2.14, C72 2.19, Cl90 2.44", "Mo85": "Cl89 2.33, Cl86 2.38, Cl87 2.43, Cl88 2.48, W84 2.64", "Cl90": "W75 2.43, W76 2.44, W84 2.52"}, "bader_charges_e": {"W76": 0.94, "Mo85": 1.13, "Cl90": -0.61, "sum over the atoms from the gas": -1.79}, "moments_muB": {"cell": 1.28, "W76": 0.01, "Mo85": 1.0, "Cl90": 0.01}, "work_function_eV": 5.41, "dipole_e_Å": -0.13, "other_bonds_since_the_reactants": "W73–Cl88, W75–Cl90, W81–Cl87, W82–Cl86, W84–Mo85 and W84–Cl90 formed"}, {"state": "the settled product", "bonded_neighbours_Å": {"W76": "C61 2.14, C64 2.16, C72 2.18, Cl90 2.47", "Mo85": "Cl89 2.32, Cl87 2.40, Cl88 2.55, Cl86 2.68, W84 2.70", "Cl90": "W75 2.42, W76 2.47, W84 2.50"}, "bader_charges_e": {"W76": 0.95, "Mo85": 0.94, "Cl90": -0.61}, "moments_muB": {"cell": 0.6, "W76": 0.0, "Mo85": 0.6, "Cl90": 0.0}, "work_function_eV": 5.05, "dipole_e_Å": 0.04}], "positions_Å": {"the settled product": "C61 -0.86 4.36 13.11; C64 1.67 2.91 13.11; C72 -0.83 1.46 13.13; W73 -2.55 4.42 14.52; W75 0.06 -0.06 14.45; W76 0.01 2.96 14.48; W78 2.51 1.45 14.45; W79 2.50 4.37 14.45; W81 -5.01 -0.04 14.55; W82 -5.10 2.90 14.38; W83 -5.00 5.84 14.48; W84 -2.56 1.43 14.54; Mo85 -4.10 2.21 16.62; Cl86 -6.70 2.82 16.41; Cl87 -4.95 0.02 17.09; Cl88 -3.87 4.75 16.67; Cl89 -2.68 2.36 18.45; Cl90 -0.72 1.38 16.24"}}], "rates": {"about": "Rates are by transition-state theory, from each named method's energies on r²SCAN+rVV10's structures, with a value for each temperature. The spread is the range of the methods' logarithms. rev-vdW-DF2 and optB88-vdW are close kin, so their agreement shows little. Gases are ideal, with their translation, rigid rotation, symmetry number and spin. Calculated vibrations are r²SCAN+rVV10's harmonic ones, of the whole molecule and of the surface's light atoms that it engages. A small imaginary one counts as real, and any under 50 cm⁻¹ is raised to that. Every site is taken to cover 0.2 nm², to match the calculated one, to ignore its neighbours and to trap each molecule that strikes it while it's empty. Desorption follows from that by detailed balance. “At once” marks a constant over kT/h, about 10¹³ s⁻¹, where this theory fails and no spread is given. A reaction's rate is how fast an unreacted site is converted for good, if that were its only reaction. A product can fall back until its by-product leaves, or until a further step uses it up, which is assumed to take a second. Only the time that a site spends unreacted is counted, so a rate can exceed that step's. A reaction with no barrier, whose product lies below the bound molecule, is taken straight from the gas, with no wait as that molecule, so its rate is an upper limit. The rate includes the wait for a molecule, so it can't exceed the collisions, and methods that all reach that limit may still differ on the barrier. Tunnelling, other conformers and a weakly bound molecule's free gliding are left out, so the spread isn't the whole error. These are single steps on an ideal face, and not rates of growth.", "celsius": [150, 250, 350, 450], "gas_pressure_Pa": 10, "log10_collisions_with_a_site_per_second": [4.2, 4.1, 4.1, 4.1], "the_whole_molecule": {"vibrations": "calculated", "entropy_of_adsorption_J_per_mol_K_at_250_C_and_1_bar": -208, "desorption": {"log10_prefactor_per_second_at_250_C": 18.8, "arrhenius_activation_energy_eV_at_250_C": {"r²SCAN+rVV10": 6.37, "rev-vdW-DF2": 5.84, "optB88-vdW": 5.73}, "log10_rate_constant_per_second": {"r²SCAN+rVV10": [-57.1, -42.5, -32.7, -25.6], "rev-vdW-DF2": [-50.8, -37.5, -28.5, -22.0], "optB88-vdW": [-49.5, -36.4, -27.6, -21.2], "spread": [7.6, 6.1, 5.1, 4.4]}}, "log10_share_of_sites_taken_if_it_did_not_react": {"r²SCAN+rVV10": [0.0, 0.0, 0.0, 0.0], "rev-vdW-DF2": [0.0, 0.0, 0.0, 0.0], "optB88-vdW": [0.0, 0.0, 0.0, 0.0], "spread": [0.0, 0.0, 0.0, 0.0]}}, "reactions": [{"equation": "MoCl₅ → MoCl₄* + Cl*", "note": "No barrier was found on the path to its product, so its rate is an upper limit.", "vibrations": "calculated", "log10_chance_that_a_colliding_molecule_reacts_before_it_leaves": {"r²SCAN+rVV10": [0.0, 0.0, 0.0, 0.0], "rev-vdW-DF2": [0.0, 0.0, 0.0, 0.0], "optB88-vdW": [0.0, 0.0, 0.0, 0.0], "spread": [0.0, 0.0, 0.0, 0.0]}, "log10_rate_per_site_per_second": {"r²SCAN+rVV10": [4.2, 4.1, 4.1, 4.1], "rev-vdW-DF2": [4.2, 4.1, 4.1, 4.1], "optB88-vdW": [4.2, 4.1, 4.1, 4.1], "spread": [0.0, 0.0, 0.0, 0.0]}}]}, "notes_on_the_results": {"doubts": ["The bound molecule has a bond far longer than in the gas (Mo–Cl, by 27%), so it's only loosely called whole.", "The search for poses also met a reacted state (MoCl₅ → MoCl₃* + Cl* + Cl*) at about -7.3 eV in r²SCAN+rVV10, below the bound molecule and every product on the surface that is given. No path to it is given, so the molecule may be held more firmly than these values and rates suggest."]}, "run_times": ["placing of the adsorbate's starts, by geometry alone: 2 s on 4 vCPUs (Intel Xeon).", "relaxations with a learned potential, and not DFT, 2 runs (90 atoms): 1 to 27 s each on one shared H100.", "anneals by molecular dynamics, and relaxations with a learned potential, and not DFT, 2 runs (90 atoms): 34 to 60 s each on one shared H100.", "search for poses with the learned potential PET-MAD-S 1.6.0 and D3 (90 atoms): 751 s on 16 vCPUs (Intel Xeon).", "r²SCAN+rVV10 relaxation, with the learned potential PET-MAD choosing the steps, 8 runs (84 to 90 atoms): 93 to 1,789 s each on 16 vCPUs (AMD EPYC, Intel Xeon).", "r²SCAN+rVV10 single point, with a search for lower electronic states, 5 runs (84 to 90 atoms): 385 to 1,995 s each on 16 vCPUs (AMD EPYC, Intel Xeon).", "r²SCAN+rVV10 relaxation of a molecule in the DFT code, with the learned potential PET-MAD choosing the steps (6 atoms): 102 s on 8 vCPUs (AMD EPYC).", "r²SCAN+rVV10 single point of a molecule in the DFT code, with a search for lower electronic states (6 atoms): 49 s on 8 vCPUs (AMD EPYC).", "search for the step's paths with the learned potential PET-MAD and D3(BJ) (90 atoms): 2,249 s on 16 vCPUs (AMD EPYC).", "r²SCAN+rVV10 search for saddles and their ends in the DFT code, with the learned potential PET-MAD choosing the steps (90 atoms): 2,379 s on 32 vCPUs (Intel Xeon).", "rev-vdW-DF2 single point, with a search for lower electronic states, 4 runs (84 to 90 atoms): 252 to 460 s each on 16 vCPUs (AMD EPYC, Intel Xeon).", "optB88-vdW single point, with a search for lower electronic states, 4 runs (84 to 90 atoms): 195 to 633 s each on 16 vCPUs (AMD EPYC, Intel Xeon).", "RPBE single point, with a search for lower electronic states, 4 runs (84 to 90 atoms): 313 to 1,191 s each on 16 vCPUs (AMD EPYC, Intel Xeon).", "rev-vdW-DF2 single point of a molecule in the DFT code, with a search for lower electronic states (6 atoms): 35 s on 8 vCPUs (AMD EPYC).", "optB88-vdW single point of a molecule in the DFT code, with a search for lower electronic states (6 atoms): 52 s on 8 vCPUs (AMD EPYC).", "RPBE single point of a molecule in the DFT code, with a search for lower electronic states (6 atoms): 34 s on 8 vCPUs (Intel Xeon).", "r²SCAN+rVV10 force constants by finite differences in the DFT code, 2 runs (90 atoms): 2,516 to 2,664 s each on 16 vCPUs (AMD EPYC).", "r²SCAN+rVV10 force constants by finite differences in the DFT code (6 atoms): 429 s on 8 vCPUs (AMD EPYC)."]}